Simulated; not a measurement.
{"formula": "La3Zn2Ga", "space_group": "P4/mmm", "property": "electric field gradients and quadrupole couplings", "method": {"name": "r²SCAN", "program": "dft", "known_error": "In our tests on 74 crystals, none a known magnet or with a U, 83 quadrupole couplings lay typically 10% from the measured ones, but small ones can be far off, and in four salts with nearly degenerate d orbitals Fe's Mössbauer splittings were mostly 1.6 to 3 times too large."}, "notes": ["The gradients are for atoms at rest. Vzz is the tensor's principal value of largest size. A coupling is the size of eQVzz/h, for the isotope's tabulated quadrupole moment Q (Stone, IAEA, INDC(NDS)-0833, 2021). A site's number counts its element's sites in the structure's order.", "The gradients are those of the magnetic state, whose order, uneven filling of the orbitals or slight distortion can give a site a gradient or an asymmetry that the structure's symmetry forbids. Where it makes a site's atoms differ, the largest is given. An NQR line leaves out the hyperfine field of that order, which would split it."], "caution": "Some of these results are doubtful; see the notes after them.", "structure": {"cell": {"a": 3.737, "c": 11.428}, "sites": [["La", "1a", 0, 0, 0], ["La", "2g", 0, 0, 0.334], ["Zn", "2h", 0.5, 0.5, 0.1632], ["Ga", "1d", 0.5, 0.5, 0.5]], "relaxed_in": "r²SCAN", "starting_structure": "a calculated one from the Alexandria database"}, "values": {"sites": {"La1": {"Vzz_1e21_V_per_m2": -2.08, "asymmetry": 0.0, "isotope": "139La", "quadrupole_coupling_size_MHz": 10.4, "highest_NQR_line_MHz": 2.22}, "La2": {"Vzz_1e21_V_per_m2": -2.15, "asymmetry": 0.0, "isotope": "139La", "quadrupole_coupling_size_MHz": 10.7, "highest_NQR_line_MHz": 2.3}, "Zn": {"Vzz_1e21_V_per_m2": 0.28, "asymmetry": 0.0, "isotope": "67Zn", "quadrupole_coupling_size_MHz": 0.831, "highest_NQR_line_MHz": 0.249}, "Ga": {"Vzz_1e21_V_per_m2": -3.8, "asymmetry": 0.0, "Vzz_axis": "along c", "isotope": "69Ga", "quadrupole_coupling_size_MHz": 15.7, "highest_NQR_line_MHz": 7.86}}}, "ground_state": {"method": "r²SCAN", "program": "dft", "energy_above_hull_meV_per_atom": 32, "magnetic_order": "ferromagnetic", "kind_of_order_is_decided_in_this_method": false}, "notes_on_the_results": {"notes": ["By Löwdin's projections, Ga's p orbital along the axis of Vzz holds 0.84 electrons, and the two across it 0.68 each on average. These counts move charge from anions to cations, so they compare only between sites with like neighbours, and to about 0.03 electron. In our tests an imbalance of under 0.2 electron followed the gradient poorly.", "At La1, La2 and Zn, a coarser mesh of k-points may change the gradient by up to a quarter, or by 0.04 × 10²¹ V/m² where it is small.", "The remaining notes are on the crystal's structure and ground state.", "The magnetic order is undecided, since a rougher run with opposed spins, which are slight within the atomic spheres, ended near or below parallel spins and wasn't followed up. DFT often gives a metal weak moments that the real one lacks, so this one's may not be real."]}, "run_times": {"this_property": ["r²SCAN single point with electric field gradients, 2 runs (6 atoms, spin-polarised): 19 s (1,152 k-points) and 24 s (2,420 k-points) on 16 vCPUs (AMD EPYC).", "r²SCAN single point (6 atoms, 588 k-points, spin-polarised): 82 s on 4 vCPUs (Intel Xeon).", "Together these used 17 vCPU-minutes."]}}